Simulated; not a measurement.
{"formula": "YFeIn", "space_group": "C2/m", "property": "altermagnetism and spin splitting", "method": {"name": "r²SCAN", "program": "dft", "known_error": "Its classing of a given order agreed with a second analysis for all 137 antiferromagnets in our tests, so it is as sure as the calculated order and structure."}, "notes": ["These values belong to the calculated collinear order, which may well not be the real one, and another order would have others.", "The remaining notes are on the crystal's structure and ground state.", "r²SCAN puts the magnetic metals Cr, Fe and Co too low in energy beside many of their compounds, so one that has been made can seem unstable, most of all where that element is among its competing phases.", "r²SCAN can give a metal moments that are too large, or that the real one lacks, and can choose the wrong order."], "structure": {"cell": {"a": 13.311, "b": 3.754, "c": 5.325, "beta": 100.41}, "sites": [["Y", "4i", 0.1279, 0, 0.3158], ["Fe", "4i", 0.227, 0, 0.8689], ["In", "4i", 0.4215, 0, 0.1993]], "relaxed_in": "r²SCAN", "starting_structure": "a calculated one from the Alexandria database"}, "values": {"is_altermagnet": false, "largest_spin_moment_within_a_sphere_μB": 2.43}, "ground_state": {"method": "r²SCAN", "program": "dft", "energy_above_hull_meV_per_atom": 235, "magnetic_order": "antiferromagnetic"}, "notes_on_the_results": {"notes": ["In the calculated order, spins are parallel out to 5.81 Å, and opposed in all of the Fe–Fe pairs at 6.44 Å and in none at 6.52 Å. The real crystal's pattern can be another.", "It isn't an altermagnet, since a translation takes one spin's atoms to the other's, which makes the two spins' bands the same at every k-point. None of the orders that were searched is one."]}}